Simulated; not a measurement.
{"series": "A film of tetragonal (P4mm) PbTiO₃ (001), 17 cation planes thick, at the polar bulk's lattice, between Ir(001) electrodes", "what_changes": "the film's endings", "about": "These values are gathered from the members' own records, and the series may have further members that aren't given here. A pair of members is compared in the methods that have both. The methods disagree on it if two put it in opposite orders, each by more than any stated margin, and it's otherwise too close to tell if one is within that margin. Signs are counted likewise. A percentage is null where the mean size is within the margin. Agreement between methods doesn't show that they're right.", "quantities": [{"quantity": "the electron barrier at the top electrode, with the polarisation pointing towards it, with HSE06's band edges, in eV", "methods_and_checks": ["Each is a shorted, periodic stack at 0 K, relaxed in r²SCAN+rVV10 in VASP from one domain, with interfaces that the learned potential PET-MAD proposed. The other methods are single points on that structure. The electrodes are strained onto the film, by amounts and in cells that can differ between members. An alloy is one ordered arrangement. A stack with an electrode of pure Fe, Co or Ni has collinear spin, and any other has no spin, even if it's magnetic. A barrier is the distance from the Fermi level to the film's band edge, extrapolated to its outermost cations along the straight line of the electrostatic potential at its middle's atoms, whose slope is the field. In a polar (001) fluorite that line is fitted with a tail from each face, which falls to 31% a plane, so its field is the one that the middle would have without the faces' distortions. The values with HSE06's edges are r²SCAN+rVV10's, moved by HSE06's shift of the edge in the film's bulk, so for one bulk their changes are r²SCAN+rVV10's own. These ideal interfaces miss our marks against measured ones, which are rough, oxidised and full of defects. Our 52 barriers with HSE06's edges are a mean of 0.6 eV (28%) off, counting three that we couldn't calculate as wholly wrong, and their changes between electrodes 0.47 eV (94%), with 71% of signs right. In GaN the Fermi level always came out too near the valence band, by up to 1.2 eV. In our own tests, HSE06 in the whole stack differed from its edges alone by a mean of 0.15 eV, and by up to 0.7 (25%). An electrode twice as thick moved two stacks' barriers by up to 0.07 eV (3%), and Quantum ESPRESSO matched VASP's PBEsol barriers to a mean of 0.01 eV (under 1%). Faces of nearly the same energy can have very different barriers, and the search can miss a lower one. Between HfO₂, Hf₀.₅Zr₀.₅O₂ and ZrO₂ on one electrode, beyond the usual shift between those films, 30% of the barriers differed by over 0.25 eV (14% of their mean), and the worst by 2.5 eV, which can reverse the change on switching. So such a difference may come from the face that was found, and not from the film or electrode."], "members": [{"member": "ending in PbO", "HSE06's edges on r²SCAN+rVV10's line-up": 1.55}, {"member": "ending in TiO₂", "note": "It has doubts on the k-mesh. "}]}, {"quantity": "the electron barrier at the top electrode, with the polarisation pointing towards it, in eV", "methods_and_checks": ["Each is a shorted, periodic stack at 0 K, relaxed in r²SCAN+rVV10 in VASP from one domain, with interfaces that the learned potential PET-MAD proposed. The other methods are single points on that structure. The electrodes are strained onto the film, by amounts and in cells that can differ between members. An alloy is one ordered arrangement. A stack with an electrode of pure Fe, Co or Ni has collinear spin, and any other has no spin, even if it's magnetic. A barrier is the distance from the Fermi level to the film's band edge, extrapolated to its outermost cations along the straight line of the electrostatic potential at its middle's atoms, whose slope is the field. In a polar (001) fluorite that line is fitted with a tail from each face, which falls to 31% a plane, so its field is the one that the middle would have without the faces' distortions. These ideal interfaces miss our marks against measured ones, which are rough, oxidised and full of defects. Our 52 barriers with HSE06's edges are a mean of 0.6 eV (28%) off, counting three that we couldn't calculate as wholly wrong, and their changes between electrodes 0.47 eV (94%), with 71% of signs right. In GaN the Fermi level always came out too near the valence band, by up to 1.2 eV. In our own tests, HSE06 in the whole stack differed from its edges alone by a mean of 0.15 eV, and by up to 0.7 (25%). An electrode twice as thick moved two stacks' barriers by up to 0.07 eV (3%), and Quantum ESPRESSO matched VASP's PBEsol barriers to a mean of 0.01 eV (under 1%). Faces of nearly the same energy can have very different barriers, and the search can miss a lower one. Between HfO₂, Hf₀.₅Zr₀.₅O₂ and ZrO₂ on one electrode, beyond the usual shift between those films, 30% of the barriers differed by over 0.25 eV (14% of their mean), and the worst by 2.5 eV, which can reverse the change on switching. So such a difference may come from the face that was found, and not from the film or electrode."], "members": [{"member": "ending in PbO", "r²SCAN+rVV10": 1.02, "PBEsol": 0.82, "LDA": 0.74, "RPBE": 0.85, "TASK": 1.19}, {"member": "ending in TiO₂", "note": "It has doubts on the k-mesh. ", "r²SCAN+rVV10": -0.43, "PBEsol": -0.41, "LDA": -0.41, "RPBE": -0.41, "TASK": -0.47}], "agreement": {"margin": 0.05, "all methods": {"on_each_member's_sign": {"agree": 2, "disagree": 0}, "on_each_pair's_order": {"agree": 1, "disagree": 0}}, "PBEsol against r²SCAN+rVV10": {"on_each_member's_sign": {"agree": 2, "disagree": 0}, "on_each_pair's_order": {"agree": 1, "disagree": 0}, "mean_absolute_difference_as_percent_of_the_mean_size": 15.2, "mean_absolute_difference_in_changes_between_members_as_percent_of_their_mean_size": 15.2}, "LDA against r²SCAN+rVV10": {"on_each_member's_sign": {"agree": 2, "disagree": 0}, "on_each_pair's_order": {"agree": 1, "disagree": 0}, "mean_difference": -0.13, "mean_absolute_difference_as_percent_of_the_mean_size": 20.7, "mean_absolute_difference_in_changes_between_members_as_percent_of_their_mean_size": 20.7}, "RPBE against r²SCAN+rVV10": {"on_each_member's_sign": {"agree": 2, "disagree": 0}, "on_each_pair's_order": {"agree": 1, "disagree": 0}, "mean_difference": -0.075, "mean_absolute_difference_as_percent_of_the_mean_size": 13.1, "mean_absolute_difference_in_changes_between_members_as_percent_of_their_mean_size": 13.1}, "TASK against r²SCAN+rVV10": {"on_each_member's_sign": {"agree": 2, "disagree": 0}, "on_each_pair's_order": {"agree": 1, "disagree": 0}, "mean_difference": 0.065, "mean_absolute_difference_as_percent_of_the_mean_size": 14.5, "mean_absolute_difference_in_changes_between_members_as_percent_of_their_mean_size": 14.5}}}, {"quantity": "the electron barrier at the top electrode, with the polarisation pointing away from it, with HSE06's band edges, in eV", "methods_and_checks": ["Each is a shorted, periodic stack at 0 K, relaxed in r²SCAN+rVV10 in VASP from one domain, with interfaces that the learned potential PET-MAD proposed. The other methods are single points on that structure. The electrodes are strained onto the film, by amounts and in cells that can differ between members. An alloy is one ordered arrangement. A stack with an electrode of pure Fe, Co or Ni has collinear spin, and any other has no spin, even if it's magnetic. A barrier is the distance from the Fermi level to the film's band edge, extrapolated to its outermost cations along the straight line of the electrostatic potential at its middle's atoms, whose slope is the field. In a polar (001) fluorite that line is fitted with a tail from each face, which falls to 31% a plane, so its field is the one that the middle would have without the faces' distortions. The values with HSE06's edges are r²SCAN+rVV10's, moved by HSE06's shift of the edge in the film's bulk, so for one bulk their changes are r²SCAN+rVV10's own. These ideal interfaces miss our marks against measured ones, which are rough, oxidised and full of defects. Our 52 barriers with HSE06's edges are a mean of 0.6 eV (28%) off, counting three that we couldn't calculate as wholly wrong, and their changes between electrodes 0.47 eV (94%), with 71% of signs right. In GaN the Fermi level always came out too near the valence band, by up to 1.2 eV. In our own tests, HSE06 in the whole stack differed from its edges alone by a mean of 0.15 eV, and by up to 0.7 (25%). An electrode twice as thick moved two stacks' barriers by up to 0.07 eV (3%), and Quantum ESPRESSO matched VASP's PBEsol barriers to a mean of 0.01 eV (under 1%). Faces of nearly the same energy can have very different barriers, and the search can miss a lower one. Between HfO₂, Hf₀.₅Zr₀.₅O₂ and ZrO₂ on one electrode, beyond the usual shift between those films, 30% of the barriers differed by over 0.25 eV (14% of their mean), and the worst by 2.5 eV, which can reverse the change on switching. So such a difference may come from the face that was found, and not from the film or electrode."], "members": [{"member": "ending in PbO", "HSE06's edges on r²SCAN+rVV10's line-up": 1.34}, {"member": "ending in TiO₂", "note": "It has doubts on the k-mesh. ", "HSE06's edges on r²SCAN+rVV10's line-up": 1.06}]}, {"quantity": "the electron barrier at the top electrode, with the polarisation pointing away from it, in eV", "methods_and_checks": ["Each is a shorted, periodic stack at 0 K, relaxed in r²SCAN+rVV10 in VASP from one domain, with interfaces that the learned potential PET-MAD proposed. The other methods are single points on that structure. The electrodes are strained onto the film, by amounts and in cells that can differ between members. An alloy is one ordered arrangement. A stack with an electrode of pure Fe, Co or Ni has collinear spin, and any other has no spin, even if it's magnetic. A barrier is the distance from the Fermi level to the film's band edge, extrapolated to its outermost cations along the straight line of the electrostatic potential at its middle's atoms, whose slope is the field. In a polar (001) fluorite that line is fitted with a tail from each face, which falls to 31% a plane, so its field is the one that the middle would have without the faces' distortions. These ideal interfaces miss our marks against measured ones, which are rough, oxidised and full of defects. Our 52 barriers with HSE06's edges are a mean of 0.6 eV (28%) off, counting three that we couldn't calculate as wholly wrong, and their changes between electrodes 0.47 eV (94%), with 71% of signs right. In GaN the Fermi level always came out too near the valence band, by up to 1.2 eV. In our own tests, HSE06 in the whole stack differed from its edges alone by a mean of 0.15 eV, and by up to 0.7 (25%). An electrode twice as thick moved two stacks' barriers by up to 0.07 eV (3%), and Quantum ESPRESSO matched VASP's PBEsol barriers to a mean of 0.01 eV (under 1%). Faces of nearly the same energy can have very different barriers, and the search can miss a lower one. Between HfO₂, Hf₀.₅Zr₀.₅O₂ and ZrO₂ on one electrode, beyond the usual shift between those films, 30% of the barriers differed by over 0.25 eV (14% of their mean), and the worst by 2.5 eV, which can reverse the change on switching. So such a difference may come from the face that was found, and not from the film or electrode."], "members": [{"member": "ending in PbO", "r²SCAN+rVV10": 0.82, "PBEsol": 0.65, "LDA": 0.6, "RPBE": 0.68, "TASK": 1.03}, {"member": "ending in TiO₂", "note": "It has doubts on the k-mesh. ", "r²SCAN+rVV10": 0.54, "PBEsol": 0.39, "LDA": 0.36, "RPBE": 0.43, "TASK": 0.69}], "agreement": {"margin": 0.05, "all methods": {"on_each_member's_sign": {"agree": 2, "disagree": 0}, "on_each_pair's_order": {"agree": 1, "disagree": 0}}, "PBEsol against r²SCAN+rVV10": {"on_each_member's_sign": {"agree": 2, "disagree": 0}, "on_each_pair's_order": {"agree": 1, "disagree": 0}, "mean_difference": -0.16, "mean_absolute_difference_as_percent_of_the_mean_size": 23.5, "mean_absolute_difference_in_changes_between_members_as_percent_of_their_mean_size": 7.1}, "LDA against r²SCAN+rVV10": {"on_each_member's_sign": {"agree": 2, "disagree": 0}, "on_each_pair's_order": {"agree": 1, "disagree": 0}, "mean_difference": -0.2, "mean_absolute_difference_as_percent_of_the_mean_size": 29.4, "mean_absolute_difference_in_changes_between_members_as_percent_of_their_mean_size": 14.3}, "RPBE against r²SCAN+rVV10": {"on_each_member's_sign": {"agree": 2, "disagree": 0}, "on_each_pair's_order": {"agree": 1, "disagree": 0}, "mean_difference": -0.125, "mean_absolute_difference_as_percent_of_the_mean_size": 18.4, "mean_absolute_difference_in_changes_between_members_as_percent_of_their_mean_size": 10.7}, "TASK against r²SCAN+rVV10": {"on_each_member's_sign": {"agree": 2, "disagree": 0}, "on_each_pair's_order": {"agree": 1, "disagree": 0}, "mean_difference": 0.18, "mean_absolute_difference_as_percent_of_the_mean_size": 26.5, "mean_absolute_difference_in_changes_between_members_as_percent_of_their_mean_size": 21.4}}}, {"quantity": "the upward polarisation in the film's middle, as a share of the bulk's at the same strain, after relaxing from the upward state", "methods_and_checks": ["Each is a shorted, periodic stack at 0 K, relaxed in r²SCAN+rVV10 in VASP from one domain, with interfaces that the learned potential PET-MAD proposed. The other methods are single points on that structure. The electrodes are strained onto the film, by amounts and in cells that can differ between members. An alloy is one ordered arrangement. A stack with an electrode of pure Fe, Co or Ni has collinear spin, and any other has no spin, even if it's magnetic. The barriers' changes on switching also miss our mark. Eight are a mean of 0.7 eV (130%) from measured ones, which is worse than guessing no change. SrRuO₃'s screening length on BaTiO₃ is 2.1 and 3.4 times two measured ones. An electrode twice as thick moved two stacks' changes by 0.05 eV (14 and 10%). Faces of nearly the same energy can have very different barriers, and the search can miss a lower one. Between HfO₂, Hf₀.₅Zr₀.₅O₂ and ZrO₂ on one electrode, beyond the usual shift between those films, 30% of the barriers differed by over 0.25 eV (14% of their mean), and the worst by 2.5 eV, which can reverse the change on switching. So such a difference may come from the face that was found, and not from the film or electrode."], "members": [{"member": "ending in PbO", "r²SCAN+rVV10": 1.04}, {"member": "ending in TiO₂", "note": "It has doubts on the k-mesh. ", "r²SCAN+rVV10": 0.83}]}, {"quantity": "the top electrode's electron barrier with the polarisation pointing away from it, less that with it pointing towards it, in eV", "methods_and_checks": ["Each is a shorted, periodic stack at 0 K, relaxed in r²SCAN+rVV10 in VASP from one domain, with interfaces that the learned potential PET-MAD proposed. The other methods are single points on that structure. The electrodes are strained onto the film, by amounts and in cells that can differ between members. An alloy is one ordered arrangement. A stack with an electrode of pure Fe, Co or Ni has collinear spin, and any other has no spin, even if it's magnetic. A barrier is the distance from the Fermi level to the film's band edge, extrapolated to its outermost cations along the straight line of the electrostatic potential at its middle's atoms, whose slope is the field. In a polar (001) fluorite that line is fitted with a tail from each face, which falls to 31% a plane, so its field is the one that the middle would have without the faces' distortions. A cubic electrode on a perovskite starts from one registry in both polarities, and otherwise each polarity has its own lowest interfaces. A change in their bonding can outweigh the imperfect screening, and reverse the sign. The barriers' changes on switching also miss our mark. Eight are a mean of 0.7 eV (130%) from measured ones, which is worse than guessing no change. SrRuO₃'s screening length on BaTiO₃ is 2.1 and 3.4 times two measured ones. An electrode twice as thick moved two stacks' changes by 0.05 eV (14 and 10%). Faces of nearly the same energy can have very different barriers, and the search can miss a lower one. Between HfO₂, Hf₀.₅Zr₀.₅O₂ and ZrO₂ on one electrode, beyond the usual shift between those films, 30% of the barriers differed by over 0.25 eV (14% of their mean), and the worst by 2.5 eV, which can reverse the change on switching. So such a difference may come from the face that was found, and not from the film or electrode."], "members": [{"member": "ending in PbO", "r²SCAN+rVV10": -0.21, "PBEsol": -0.17, "LDA": -0.14, "RPBE": -0.17, "TASK": -0.16}, {"member": "ending in TiO₂", "note": "It has doubts on the k-mesh. "}]}, {"quantity": "the top electrode's effective screening length, in Å", "methods_and_checks": ["Each is a shorted, periodic stack at 0 K, relaxed in r²SCAN+rVV10 in VASP from one domain, with interfaces that the learned potential PET-MAD proposed. The other methods are single points on that structure. The electrodes are strained onto the film, by amounts and in cells that can differ between members. An alloy is one ordered arrangement. A stack with an electrode of pure Fe, Co or Ni has collinear spin, and any other has no spin, even if it's magnetic. A barrier is the distance from the Fermi level to the film's band edge, extrapolated to its outermost cations along the straight line of the electrostatic potential at its middle's atoms, whose slope is the field. In a polar (001) fluorite that line is fitted with a tail from each face, which falls to 31% a plane, so its field is the one that the middle would have without the faces' distortions. The effective screening length is ε₀ times the barrier's change on switching, over the displacement field's. A cubic electrode on a perovskite starts from one registry in both polarities, and otherwise each polarity has its own lowest interfaces. A change in their bonding can outweigh the imperfect screening, and reverse the sign. The barriers' changes on switching also miss our mark. Eight are a mean of 0.7 eV (130%) from measured ones, which is worse than guessing no change. SrRuO₃'s screening length on BaTiO₃ is 2.1 and 3.4 times two measured ones. An electrode twice as thick moved two stacks' changes by 0.05 eV (14 and 10%). Faces of nearly the same energy can have very different barriers, and the search can miss a lower one. Between HfO₂, Hf₀.₅Zr₀.₅O₂ and ZrO₂ on one electrode, beyond the usual shift between those films, 30% of the barriers differed by over 0.25 eV (14% of their mean), and the worst by 2.5 eV, which can reverse the change on switching. So such a difference may come from the face that was found, and not from the film or electrode."], "members": [{"member": "ending in PbO", "r²SCAN+rVV10": -0.01}, {"member": "ending in TiO₂", "note": "It has doubts on the k-mesh. "}]}, {"quantity": "the field along the polarisation, in MV/cm", "methods_and_checks": ["Each is a shorted, periodic stack at 0 K, relaxed in r²SCAN+rVV10 in VASP from one domain, with interfaces that the learned potential PET-MAD proposed. The other methods are single points on that structure. The electrodes are strained onto the film, by amounts and in cells that can differ between members. An alloy is one ordered arrangement. A stack with an electrode of pure Fe, Co or Ni has collinear spin, and any other has no spin, even if it's magnetic. A barrier is the distance from the Fermi level to the film's band edge, extrapolated to its outermost cations along the straight line of the electrostatic potential at its middle's atoms, whose slope is the field. In a polar (001) fluorite that line is fitted with a tail from each face, which falls to 31% a plane, so its field is the one that the middle would have without the faces' distortions. A cubic electrode on a perovskite starts from one registry in both polarities, and otherwise each polarity has its own lowest interfaces. A change in their bonding can outweigh the imperfect screening, and reverse the sign. The barriers' changes on switching also miss our mark. Eight are a mean of 0.7 eV (130%) from measured ones, which is worse than guessing no change. SrRuO₃'s screening length on BaTiO₃ is 2.1 and 3.4 times two measured ones. An electrode twice as thick moved two stacks' changes by 0.05 eV (14 and 10%). Faces of nearly the same energy can have very different barriers, and the search can miss a lower one. Between HfO₂, Hf₀.₅Zr₀.₅O₂ and ZrO₂ on one electrode, beyond the usual shift between those films, 30% of the barriers differed by over 0.25 eV (14% of their mean), and the worst by 2.5 eV, which can reverse the change on switching. So such a difference may come from the face that was found, and not from the film or electrode."], "members": [{"member": "ending in PbO", "r²SCAN+rVV10": 0.61, "PBEsol": 0.52, "LDA": 0.43, "RPBE": 0.49, "TASK": 0.49}, {"member": "ending in TiO₂", "note": "It has doubts on the k-mesh. "}]}]}